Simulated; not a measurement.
{"formula": "ScWF6", "space_group": "R-3", "property": "lattice thermal conductivity", "of": {"temperature_K": 600}, "method": {"name": "the phonons' Boltzmann equation with three-phonon, four-phonon and isotope scattering but none by spins, and wave-like tunnelling between branches, on forces from r²SCAN+U", "program": "The DFT code, phono3py 4.13 and FourPhonon 1.3, with our own scripts for the force constants", "known_error": "In our tests near 300 K, some in PBEsol, crystals that were too anharmonic for this method or had imaginary modes came out at 0.3 to 4 times the measured value."}, "notes": ["The crystal is taken as perfectly ordered, and any mixing of its elements on one kind of site, as in a solid solution, would usually lower the conductivity, and greatly if their masses differ widely.", "The forces are those of the antiferromagnetic state that was calculated, at 0 K. Heat that the spins carry is left out, and so is their scattering of phonons. That scattering would lower the lattice's part, above all where the spins are disordered. In our test at 300 K, MnF₂, MnO and MnTe, and NiO and Fe₂O₃ with a U, came out at 0.7 to 1.4 times their measured conductivities, but Cr₂O₃ at 3.4 times.", "Wavevectors q are in the reciprocal axes of the conventional cell.", "The values leave out spin–orbit coupling.", "The remaining notes are on the crystal's structure and ground state.", "The gap in r²SCAN+U may be too narrow, but a U on Mo or W can also open a gap in a crystal that is really a metal.", "The magnetic orders were compared without spin–orbit coupling, which is strong on W, and can change which is lowest.", "r²SCAN+U can choose the wrong magnetic order, or give one to a crystal that really has none."], "caution": "Some of these results are doubtful; see the notes after them.", "structure": {"cell": {"a": 5.379, "c": 14.375}, "sites": [["Sc", "3a", 0, 0, 0], ["W", "3b", 0, 0, 0.5], ["F", "18f", 0.0039, 0.3947, 0.7483]], "relaxed_in": "r²SCAN+U (U = 3 eV on W)", "starting_structure": "a calculated one from the Alexandria database"}, "values": {"conductivity_W_per_m_K": null}, "ground_state": {"method": "r²SCAN+U", "program": "dft", "energy_above_hull_meV_per_atom": 0, "magnetic_order": "antiferromagnetic"}, "notes_on_the_results": {"notes": ["The conductivity isn't settled, since at 600 K the calculated widths of its phonons are on average 9.2% of their frequencies, and we trust this perturbation theory only up to 8%. The fitted force constants give no imaginary phonon.", "The solution itself came to 2.15 W/(m K), as a mean over directions. That and the figures below may be far off, and count as no values. In our tests, crystals that were too anharmonic mostly came out at 0.4 to 0.9 times their measured conductivities, but CuI at 4 times. The force constants were fitted to the forces in 84 randomly displaced supercells, with Born charges found by perturbation theory with PBEsol+U, on the crystal as relaxed in that, with a U of 6.2 eV on W.", "By direction, the solution came to 1.93 W/(m K) in the plane of a and b, and 2.58 along c.", "The heat capacity is 2.63 MJ/(m³ K). In displacements as large as classical thermal motion's, the cubic forces are 29% of the harmonic ones. The strongest bonds set that figure, which says little of a loosely held atom. Over all the modes, most of which carry little heat, the phonons' widths are on average 9.2% of their frequencies. Four-phonon collisions make 27% of the scattering of those that carry the heat.", "Half of the heat is carried by phonons below 52 cm⁻¹, and nine tenths below 186, in a spectrum that reaches 654 and whose widest gap runs from 394 to 471. Half is carried by free paths of over 5.1 nm, in modes that hold 2.6% of the heat capacity. Half is carried by phonons that are faster than 2.8 km/s, and half by those that live longer than 1.7 ps. These medians follow whichever modes still carry the heat, so more scattering can raise them.", "By frequency, in steps of 50 cm⁻¹ from zero, the shares of the heat are 47, 34, 6, 4, 3 and 2%, with 5% above 300. By branch, counted from the lowest at each wavevector, the first 6 carry 35, 32, 14, 1, 1 and 3%, and the other 18 together 15%.", "These are the 8 modes with the largest shares of the heat on this mesh of 1,089 wavevectors, each with its number of equivalent wavevectors, its frequency, speed and lifetime, and their joint share: branch 2 at q = (1/11, 0, 0), ×6, 15 cm⁻¹, 3.2 km/s, 17 ps, 3.3%; branch 2 at q = (0, 1/11, 1/3), ×6, 18 cm⁻¹, 3.4 km/s, 12 ps, 2.9%; branch 1 at q = (1/11, 0, 0), ×6, 10 cm⁻¹, 2.7 km/s, 15 ps, 2.1%; branch 3 at q = (1/11, 0, 0), ×6, 22 cm⁻¹, 4.0 km/s, 6.1 ps, 1.8%; branch 1 at q = (0, 1/11, 1/3), ×6, 16 cm⁻¹, 2.6 km/s, 13 ps, 1.7%; branch 2 at q = (2/11, −1/11, 1/3), ×6, 31 cm⁻¹, 3.9 km/s, 5.0 ps, 1.2%; branch 2 at q = (1/11, 1/11, 1/3), ×6, 25 cm⁻¹, 3.4 km/s, 5.7 ps, 1.0%; branch 2 at q = (1/11, 0, 1/3), ×6, 31 cm⁻¹, 3.9 km/s, 3.2 ps, 0.9%. The modes nearest Γ also stand for the longer waves that the mesh misses, so their shares, and those of the lowest frequencies, depend on the mesh. The four-phonon rates are sampled at random, so the lifetime and share of a mode that is scattered mostly that way can be far off.", "It would be 30% higher without four-phonon scattering, the same with one isotope of each element, and 2% lower by relaxation times, which treat every collision as resisting the flow. Tunnelling between modes gives 24% of it, or 0.52 W/(m K), which is left out of the shares of the heat above. Our own correction for the longest sound waves, which phono3py's mesh samples poorly, gives 5% of the conductivity. In grains of 100 nm, whose walls scatter every phonon, it is 2.00 W/(m K), or 93% as much. That includes 0.52 W/(m K) of tunnelling, which was calculated again with the walls' scattering added to the modes' widths. Of the heat in those grains, tunnelling aside, half is carried below 57 cm⁻¹ and nine tenths below 201, and the lowest three branches carry 79%. With tunnelling, the conductivity within such a grain is 1.82 W/(m K) along a, 1.82 along b and 2.37 along c. Tunnelling isn't calculated again for the mean values without four-phonon scattering and with one isotope of each element, but is held at 0.52 W/(m K).", "By the fitted force constants, the lowest optical mode at Γ is 97 cm⁻¹, with 100% of its kinetic energy on F; and the lowest mode of the waves that double the cell, at q = (0, 1/2, 1), is 52 cm⁻¹, with 63% of its kinetic energy on W, 26% on F and 11% on Sc. A mode can be low because its atoms are heavy, so these shares needn't show which atom is held most loosely.", "At 600 K its phonons are strongly damped. Heat then also shifts their frequencies, which is left out, and can change the value by a third or more.", "A separate calculation of its harmonic spectrum, by frozen waves, found no imaginary mode at its own wavevectors."]}, "run_times": {"this_property": ["Drawing of randomly displaced supercells: 2 s on 4 vCPUs (AMD EPYC).", "r²SCAN+U single point, 88 runs (spin-polarised): from 11 s (48 atoms, 6 k-points) to 41 s (80 atoms, 2×2×2 k-mesh) on 16 vCPUs, summing to 35 min.", "PBEsol+U single point (16 atoms, 49 k-points, spin-polarised): 8 s on 4 vCPUs (AMD EPYC).", "PBEsol+U single point (16 atoms, 196 k-points, spin-polarised): 9 s on 16 vCPUs (AMD EPYC).", "PBEsol+U relaxation (16 atoms, 49 k-points, spin-polarised, 7 steps): 12 s on 16 vCPUs (AMD EPYC).", "PBEsol+U single point with band energies, 2 runs (16 atoms, 196 k-points, spin-polarised): 15 s (bands at 63 k-points) and 15 s (bands at 64 k-points) on 16 vCPUs (AMD EPYC).", "PBEsol+U DFPT permittivity and Born charges with their ground state (16 atoms, 32 k-points, further k-points of its own for the field's response, spin-polarised): 19 s on 16 vCPUs (AMD EPYC).", "phono3py and FourPhonon, phonon Boltzmann transport with three-phonon scattering and randomly sampled four-phonon processes, after a fit of force constants to given forces (8 atoms, 1,089 three-phonon q-points): 4.1 min on 16 vCPUs (AMD EPYC).", "Together these used 11 vCPU-hours."]}}